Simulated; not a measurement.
{"property": "capture of carriers at a defect's level", "host": "SiGe, ordered as zinc blende (the real alloy is random)", "formula": "SiGe", "space_group": "F-43m", "defect": "Sn on a site of Ge next to a vacancy of Si", "symbol": "Sn_Ge–v_Si", "level": "(0/-1)", "series": ["Capture at the levels of Sn_Ge–v_Si in SiGe, ordered as zinc blende (the real alloy is random)", "Capture at the (0/-1) level of Sn_Ge in SiGe, ordered as zinc blende (the real alloy is random), alone and with a neighbouring defect", "Capture at the (0/-1) level of v_Si in SiGe, ordered as zinc blende (the real alloy is random), alone and with a neighbouring defect"], "method": "Every value is calculated by DFT, and not measured, in our plane-wave PAW DFT code. Each is under its method's name: the screened hybrid HSE06; DD-r²SCAN, which is r²SCAN with a share of 1/ε∞ = 0.081 of unscreened exact exchange; the middle-range hybrid HISS; or plain r²SCAN, whose gap is too narrow. The cell has 216 sites, on r²SCAN's lattice, with a shifted 2×2×2 k-mesh and smooth cutoffs centred on 360 eV (HSE06 and HISS) and 390 eV (DD-r²SCAN and r²SCAN). The defect's runs and the band edges take large frozen cores for Ge. Each charge's start came from a search of many sites, shapes and spins in r²SCAN and HSE06, on an earlier build. HSE06 relaxed those starts. To find two states that a downhill path joins, one charge's structure is then given the other charge and relaxed. Each method relaxed both states at those spins, and followed each along the line through the minima, with closed shells kept unpolarised. Lower electronic states were searched for at both minima's structures, and not at the other points. The points take a looser SCF tolerance than the default, which moved a test's energy by under 0.2 meV. Where the carrier leaves its orbital on the defect, the difference of the two curves is extended as a straight line. Levels have Kumagai and Oba's correction (Phys. Rev. B 89, 195205), and count from that method's own band edges. Cross-sections follow Alkauskas, Yan and Van de Walle (Phys. Rev. B 90, 075202), on each method's anharmonic curves. All take HSE06's electron–phonon coupling with the bands within 26 meV of the edge, uncorrected for the cell's charge, and a point charge's Sommerfeld factor at HSE06's harmonic mean mass. That analysis is by our own code. There is no spin–orbit coupling, dispersion term, vibrational entropy or narrowing of the gap by vibrations.", "lab_check": {"result": "This kind missed most of the marks that were set before it was compared with measurements. Only its levels passed. The figures are HSE06's, mostly for Si, Ge and GaN, and no gate oxide or silicon nitride was checked.", "levels": "Passed in HSE06 and DD-r²SCAN, and missed in the other two. 55 of 57 were found, and missed by 0.13 eV on average (10% of the gap), and by up to 0.67. DD-r²SCAN's missed by 0.13, HISS's by 0.18 and r²SCAN's by 0.28. Differences within a host missed by 0.14 eV, which is 90% of their mean size, though those over 0.2 eV had the right sign in 93% of pairs. The only three in oxides (Ga₂O₃ and ZnO) were all about 0.4 eV too shallow (34 to 71% of their depth). HSE06's gaps of GaN and AlN are 8% too narrow, and the other hybrids' 5 to 16% too wide. Oxides' gaps may be further off.", "relaxation_energies": "Missed. 20 were too large by 0.17 eV on average (53% of the measured mean), as an offset and not a factor, and the other hybrids' were larger still. In GaN about 0.07 eV of that comes from how the measured ones are defined. Changes within a host were good to 28%, and those over 0.1 eV had the right sign in 96% of pairs. Ten phonon energies were 37% too low, largely as they leave out the ions beyond the cell.", "light": "Missed. All 16 energies were too low, by 0.45 eV on average (17%; DD-r²SCAN's missed by 12% and HISS's by 11%) and by up to 1.3 in ZnO, though changes over 0.2 eV within a host all had the right sign. Ten widths in GaN were within 11% on average, but their order was unreliable.", "cross_sections": "Missed badly. 30 of 44 got a value. The 16 that release under three times their relaxation energy were off by a median factor of 10, and by up to 10⁵. The other 14 were off by a median factor of about 6,000, and by up to 10¹⁰ or more, nearly all too low, as were all 7 at attractive centres.", "barriers": "Missed. The cross-sections' own had a value for only 11, which missed by 0.02 eV on average, or as much as their size. Of the 16 classical barriers on the curves, 8 were under 0.1 eV, and the rest were 0.12 to 2.3 eV. So a high barrier or a small cross-section here doesn't show that the real capture is slow."}, "known_error": "A random sample, of 69 levels of 25 defects, was repeated in HSE06 in a cell about twice as large, at one k-point. In gaps over 2 eV the levels moved by 0.3% of the gap on average, the relaxation energies by 1.5% of their mean and the barriers by 5% of theirs. In narrower gaps those were 1.3%, 7% and 27%, the last mostly in a few cases. Cross-sections typically moved under twofold, but at worst by over 10⁵ (in Ge). By the later, fuller set of those repeats, about one in nine distances between the minima, and one in seven Huang–Rhys factors, moved by 10% or more. Searching 26 crossings in all coordinates changed their barriers by about 20% of their mean, and lowered 5 by over 0.1 eV. In a small cell, VASP's HSE06 repeated 172 sums of the two relaxation energies to 0.3% of their mean in the wider gaps, and to 0.5% in the narrower. In one more it ended in another electronic state, and was 55% higher. A barrier that rests on an extended curve is rough. Searching 61 defects again, with three times the random moves, found a lower state at 7 of their 183 stable charges (4%).", "definitions": "Q is the mass-weighted distance along the straight line from the higher charge's minimum (x = 0) to the lower's (x = 1). A charge's relaxation energy is its energy at the other's structure above its own minimum. Its phonon energy is from the cell's curvature along Q about that minimum, and its Huang–Rhys factor counts the phonons in its relaxation. A barrier on the curves is the least classical energy at which the two states meet, with the carrier at its band's edge. Tunnelling or a crossing off the line can make a real activation energy far lower, and a repulsive centre's field adds to it. Marcus's is (released − λ)²/4λ, for the mean relaxation energy λ, where the two are within twofold. A capture is inverted if it releases more than the final charge's relaxation energy. Light's energies are vertical ones, between the level and that band's edge. They're given where they lie in the gap and both charges keep the carrier on the defect, and don't show that it glows. A width is at half height, for a Gaussian. It takes one vibration along the line for all those in the cell, and so is narrower than they would give wherever soft and stiff ones both take part. A cross-section is for direct capture by many phonons alone, into one final structure, and is the coefficient over √(3kT/m), with the density-of-states mass. It leaves out capture through excited or hydrogen-like states, other vibrations, Auger capture and light, so a real one can be far larger. The carrier is taken to be in its band, though many oxides trap holes by themselves. A host's atom between the sites, with an empty site beside it, has sometimes just swung aside by about 1 Å, with its bonds whole. A small v is a vacancy.", "notes_with_values_in_HSE06_unless_they_name_another_method": ["Some of these results are doubtful; see the notes after them."], "band_gap_eV": {"HSE06": 1.09, "DD-r²SCAN": 1.1, "HISS": 1.35, "r²SCAN": 0.77}, "level_above_valence_band_eV": {"HSE06": 0.44, "DD-r²SCAN": 0.43, "HISS": 0.65, "r²SCAN": 0.23}, "distance_between_the_minima_u½Å": {"HSE06": 2.1, "DD-r²SCAN": 2.2, "HISS": 3.38, "r²SCAN": 1.56}, "longest_move_of_an_atom_Å": {"HSE06": 0.14, "DD-r²SCAN": 0.15, "HISS": 0.19, "r²SCAN": 0.1}, "states": [{"charge": 0, "net_spin_μB": 2, "structure_in_HSE06": "One Sn lies 0.82 Å from a 4-fold site of Ge, with 3 Si at 2.70 Å and 3 Ge at 3.14 Å. A 4-fold site of Si is empty, 1.58 Å from the Sn.", "relaxation_energy_eV": {"HSE06": 0.07, "DD-r²SCAN": 0.07, "HISS": 0.14, "r²SCAN": 0.04}, "phonon_energy_meV": {"HSE06": 11, "DD-r²SCAN": 11, "HISS": 9, "r²SCAN": 12}, "Huang_Rhys_factor": {"HSE06": 6.4, "DD-r²SCAN": 6.6, "HISS": 15.0, "r²SCAN": 3.7}}, {"charge": -1, "net_spin_μB": 1, "structure_in_HSE06": "One Sn lies 0.96 Å from a 4-fold site of Ge, with 3 Si at 2.74 Å and 3 Ge at 2.93 to 3.02 Å. A 4-fold site of Si is empty, 1.44 Å from the Sn.", "relaxation_is_a_rough_one_from_an_extended_curve_in": "HISS", "relaxation_energy_eV": {"HSE06": 0.1, "DD-r²SCAN": 0.1, "HISS": 0.23, "r²SCAN": 0.06}, "phonon_energy_meV": {"HSE06": 15, "DD-r²SCAN": 14, "HISS": 15, "r²SCAN": 15}, "Huang_Rhys_factor": {"HSE06": 7.0, "DD-r²SCAN": 7.1, "HISS": 15.0, "r²SCAN": 4.0}}], "electron_capture": {"reaction": "Sn_Ge–v_Si(0) + e⁻ → Sn_Ge–v_Si(-1)", "centre": "neutral", "energy_released_eV": {"HSE06": 0.65, "DD-r²SCAN": 0.66, "HISS": 0.7, "r²SCAN": 0.54}, "barrier_rests_on_an_extended_curve_in": "HSE06, DD-r²SCAN, HISS and r²SCAN", "barrier_on_the_curves_eV": {"HSE06": "0.5 to 0.9, by where the extension begins", "DD-r²SCAN": 0.61, "HISS": 0.17, "r²SCAN": 0.68}, "Marcus's_barrier_eV": {"HSE06": 0.89, "DD-r²SCAN": 0.96, "HISS": 0.36, "r²SCAN": 1.12}, "emitted_light_eV": {"HSE06": 0.55, "DD-r²SCAN": 0.56, "r²SCAN": 0.48}, "its_width_at_0_K_eV": {"HSE06": 0.09, "DD-r²SCAN": 0.09, "r²SCAN": 0.07}, "absorbed_light_that_frees_the_carrier_eV": {"HSE06": 0.73, "DD-r²SCAN": 0.74, "HISS": 0.84, "r²SCAN": 0.58}, "direct_multiphonon_cross_section_at_300_K_cm²": {"DD-r²SCAN": 2e-23, "HISS": 2.1e-17, "r²SCAN": 7e-24}, "its_range_among_the_hybrids_in_decades": 6.0, "in_HSE06": {"coupling_eV_per_u½Å": 0.0062, "coupling_taken_at": "Sn_Ge–v_Si(-1)", "Sommerfeld_factor_at_300_K": 1.0}}, "hole_capture": {"reaction": "Sn_Ge–v_Si(-1) + h⁺ → Sn_Ge–v_Si(0)", "centre": "attractive", "energy_released_eV": {"HSE06": 0.44, "DD-r²SCAN": 0.43, "HISS": 0.65, "r²SCAN": 0.23}, "barrier_on_the_curves_eV": {"HSE06": "not found, as the level stops moving", "DD-r²SCAN": "not found, as the level stops moving", "HISS": "not found, as the level stops moving", "r²SCAN": "not found, as the level stops moving"}, "Marcus's_barrier_eV": {"HSE06": 0.34, "DD-r²SCAN": 0.35, "HISS": 0.3, "r²SCAN": 0.15}, "emitted_light_eV": {"HSE06": 0.37, "DD-r²SCAN": 0.36, "HISS": 0.51, "r²SCAN": 0.19}, "its_width_at_0_K_eV": {"HSE06": 0.06, "DD-r²SCAN": 0.06, "HISS": 0.08, "r²SCAN": 0.05}, "absorbed_light_that_frees_the_carrier_eV": {"HSE06": 0.54, "DD-r²SCAN": 0.54, "r²SCAN": 0.29}, "no_cross_section": "The curves give none."}, "agreement_between_methods": {"the_level_lies": {"in the gap's lower half": "HSE06, DD-r²SCAN, HISS and r²SCAN"}, "the_electron's_capture_is": {"inverted": "HSE06, DD-r²SCAN, HISS and r²SCAN"}, "the_hole's_capture_is": {"inverted": "HSE06, DD-r²SCAN, HISS and r²SCAN"}, "range_of_λ_among_the_hybrids_as_percent_of_its_mean": 81}, "atoms_in_HSE06": {"orbital_that_takes_the_carrier": "By Löwdin's projections at x = 0.5 and one k-point, which can make like atoms differ, it has 25% on Ge1 (mostly p), 10% on Si3 (mostly p), 6% on Ge2 (mostly p) and 5% on Ge3 (mostly p), and 18% on the half of the atoms that is furthest from the defect.", "bonds_and_near_distances_that_change_most_Å_from_0_to_-1": ["Ge1–Sn1 3.139 → 2.933", "Ge2–Sn1 3.140 → 3.016", "Ge3–Sn1 3.141 → 3.017", "Ge2–Ge3 3.827 → 3.742", "Ge1–Ge2 3.827 → 3.766", "Ge1–Ge3 3.827 → 3.766", "Si3–Sn1 2.701 → 2.739", "Si1–Sn1 2.700 → 2.735", "Si2–Sn1 2.700 → 2.735"], "shortest_distances_between_a_vacancy's_neighbours_Å": ["Ge–Sn 3.14 → 2.93 (3.92 in the perfect crystal)", "Ge–Sn 3.14 → 3.02 (3.92 in the perfect crystal)", "Ge–Sn 3.14 → 3.02 (3.92 in the perfect crystal)", "Ge–Ge 3.83 → 3.74 (3.92 in the perfect crystal)", "Ge–Ge 3.83 → 3.77 (3.92 in the perfect crystal)", "Ge–Ge 3.83 → 3.77 (3.92 in the perfect crystal)"], "columns": "atom | place at x = 0, in Å from the defect's middle | move to x = 1, in Å | moments at x = 0 and 1, in μB", "nearest_atoms": ["Sn1 | -0.46 0.46 0.46 | 0.09 -0.09 -0.06 | 0.04 0.03", "Ge1 | 1.73 -1.74 0.97 | -0.07 0.07 0.00 | 0.26 0.00", "Ge2 | 1.74 0.97 -1.74 | -0.05 -0.01 0.01 | 0.26 0.16", "Ge3 | -0.97 -1.74 -1.74 | 0.01 0.05 0.01 | 0.26 0.17", "Si1 | 0.54 2.23 2.23 | -0.01 -0.03 -0.01 | 0.06 0.07", "Si2 | -2.23 -0.54 2.23 | 0.03 0.01 -0.01 | 0.06 0.07", "Si3 | -2.23 2.23 -0.54 | 0.04 -0.04 0.01 | 0.06 -0.01", "Si4 | 3.15 -3.15 -0.43 | -0.04 0.04 0.04 | 0.02 -0.01"]}, "curves_in_HSE06": {"columns": "x | Q in u½Å | the cell's energy in eV above its own minimum, of Sn_Ge–v_Si(0) | of Sn_Ge–v_Si(-1). Brackets mark a point that the curve leaves out, as one charge's electrons are changing their state there or before it, and a dash one that wasn't obtained.", "points": ["-6.27 | -13.15 | 2.584 | –", "-4.57 | -9.59 | 1.395 | (1.961)", "-2.99 | -6.27 | 0.599 | (1.086)", "-1.41 | -2.96 | 0.134 | (0.493)", "0.00 | 0.00 | 0.000 | 0.105", "0.25 | 0.52 | 0.004 | 0.061", "0.50 | 1.05 | 0.018 | 0.028", "0.75 | 1.57 | 0.040 | 0.007", "1.00 | 2.10 | 0.073 | 0.000", "2.11 | 4.42 | 0.377 | 0.173", "3.01 | 6.31 | 0.912 | 0.655", "3.80 | 7.96 | 1.730 | 1.453", "4.53 | 9.50 | 2.940 | 2.658"]}, "host_crystal": {"primitive_cell_Å": ["2.7734 -2.7734 0.0000", "-2.7734 0.0000 -2.7734", "2.7734 2.7734 0.0000"], "supercell_matrix": [[3, 6, 3], [3, 0, 3], [3, 0, -3]], "nearest_image_Å": 16.6, "means_over_directions_in_HSE06": {"optical_permittivity": 12.37, "static_permittivity": 12.4}, "masses_of_one_band_and_valley_in_HSE06": {"electron": {"density_of_states": 0.33, "harmonic_mean": 0.26}, "hole": {"density_of_states": 0.46, "harmonic_mean": 0.16}}}, "notes_on_the_results": {"notes_with_values_in_HSE06_unless_they_name_another_method": ["Sn_Ge–v_Si(0) has parallel spins that are shared among several atoms, which a hybrid's single determinant may favour too much.", "In the search for starts Sn_Ge–v_Si(0) had another spin within 0.1 eV, so its spin is undecided.", "In r²SCAN the search's lowest Sn_Ge–v_Si(0) had a net spin of 0 μB, but that method's values here are at HSE06's spin.", "At the other charge's structure Sn_Ge–v_Si(0) has a lower electronic state than the one whose values are given: by 0.07 eV in r²SCAN (net spin 0.5 μB).", "In HSE06, DD-r²SCAN, HISS and r²SCAN the level stops moving along the line before it reaches the valence band. An excited state, which an extended curve may follow, or other motions could still take it there, so this doesn't show that holes are captured slowly.", "In HSE06 the range of the electron's barrier includes an extension from a point at which two orbitals seem to mix, which tends to be too high.", "In DD-r²SCAN and HISS Sn_Ge–v_Si(-1) changes its electronic state on the way to the conduction band, probably as its remaining hole hops to the carrier's atom. Its curve is extended from before that change."]}, "run_times": ["HSE06 relaxation and search for lower electronic states in our DFT code, 3 runs (215 atoms): 44 to 53 s each on one H100.", "HSE06 in our DFT code: both charges' relaxations, the points of both curves, and the searches for lower electronic states (215 atoms): 493 s on one H100.", "HSE06 relaxation of the perfect supercell, and band edges in the primitive cell, in our DFT code (216 atoms): 20 s on one H200.", "HSE06 electron–phonon couplings with the band edges in our DFT code (215 atoms): 446 s on one H100.", "DD-r²SCAN in our DFT code: both charges' relaxations, the points of both curves, and the searches for lower electronic states (215 atoms): 709 s on one H100.", "DD-r²SCAN relaxation of the perfect supercell, and band edges in the primitive cell, in our DFT code (216 atoms): 28 s on one H200.", "HISS in our DFT code: both charges' relaxations, the points of both curves, and the searches for lower electronic states (215 atoms): 568 s on one H100.", "HISS relaxation of the perfect supercell, and band edges in the primitive cell, in our DFT code (216 atoms): 24 s on one H200.", "r²SCAN in our DFT code: both charges' relaxations, the points of both curves, and the searches for lower electronic states (215 atoms): 5,448 s on 32 vCPUs (AMD EPYC 9755).", "r²SCAN relaxation of the perfect supercell, and band edges in the primitive cell, in our DFT code (216 atoms): 45 s on 32 vCPUs (AMD EPYC)."]}